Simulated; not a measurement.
{"material": "amorphous SiO₂/largely crystalline HfO₂ with an oxide layer of 50% Al and 50% La", "family": "dipole layers between amorphous silica and largely crystalline hafnia", "design": {"dopant": "Al", "codopant": "La", "share": 50}, "added_cations_1e14_per_cm2": {"Al": 3.63, "La": 3.63}, "method": "Learned potentials made this structure. NEP89 quenched the two films, and PET-MAD relaxed them, and then, with every mass set to 25 u, melted the middle of the stack at 5000 K, held it at 3200 K for 4.5 ps, cooled it to 1400 K in 9 ps and then to 100 K, and relaxed it. r²SCAN at 500 eV (PAW, Γ point, dipole correction) then relaxed it for up to 12 steps, towards 0.12 eV/Å. Atoms tagged 0 stayed where the potentials put them, and those tagged 2 moved as one body. The undoped stacks' and crystalline oxides' values were calculated beforehand in the DFT code, with the same PAW files. A threshold shift is the vacuum step of a blank, which is the same stack with a layer of HfO₂, less this stack's.", "check_against_measurements": "This method missed its check: for six elements, differences between mean shifts were 0.32 V off, where 0.25 was allowed and predicting no change gives 0.44. That supports a large change's direction, and not its size. The other quantities are unchecked. Measured with Al alone, in other stacks: +40 mV for each 10¹⁴/cm² (Suarez-Segovia et al., IEEE Electron Device Letters), and +0.12 V for 0.56 nm of its oxide (Zheng et al., IEEE Transactions on Electron Devices, 2022).", "limits": "There is no silicon channel, gate metal or fixed charge, and the layer was put at the interface by hand. The potentials have no explicit long-range electrostatics. PET-MAD's energies favour large dipoles more than r²SCAN's do, so it probably exaggerates differences between layers. The slab's free faces can set its gap. The melt's height is fixed by an assumed volume for each oxide, which the added thickness mostly repeats.", "note": "This is one small glass. Its step scatters from glass to glass by 0.6 to 1.2 V, depending on the layer, so only the mean of many is a prediction. A state's shares are as the DFT code divides it among the atoms, and another division would give other shares.", "zero_of_the_shifts": "The blank only adds HfO₂ to HfO₂, which should shift nothing, yet its vacuum step lies 0.26 ± 0.05 V from that of the stack with no layer, for an unknown cause. So the zero of these shifts is unsure by about that much, and those from the blank were mostly more negative than the measured ones.", "threshold_shift_of_all_cells_V": {"mean": -0.405, "standard_error": 0.08, "cells": 128, "mean_from_the_stack_with_no_layer": -0.14}, "r2SCAN": {"vacuum_step_hafnia_less_silica_eV": -1.645, "slab_gap_eV": 4.472, "highest_filled_state_shares": {"O": 0.95, "Si": 0.0, "Hf": 0.03, "Al": 0.02, "La": 0.01}, "lowest_empty_state_shares": {"O": 0.26, "Si": 0.0, "Hf": 0.06, "Al": 0.0, "La": 0.68}, "threshold_shift_V": -0.045, "largest_force_left_eV_per_angstrom": 0.417, "dopants": {"Al": {"effective_coordination_number": 4.16, "oxygen_bond_angstrom": 1.783, "share_of_its_oxygens_on_Si": 0.5, "share_of_its_oxygens_on_Hf": 0.36}, "La": {"effective_coordination_number": 5.41, "oxygen_bond_angstrom": 2.482, "share_of_its_oxygens_on_Si": 0.5, "share_of_its_oxygens_on_Hf": 0.5}}, "Si_O_Si_bridges": 43, "oxygens_on_one_Si": 10, "O_O_bonds": 0}, "structure_from_the_learned_potentials": {"cell_angstrom": [10.5, 10.5, 29.0], "elements": "O O O O O O O O O Si O O Si Si O Si Si Si O O O O O O O Si O O O O O Si O O O O O O O O O O Si Si Si O Si O O O Si O O O Si Si O O Si Si Si O Si O Si Si O O Si O Si Si O Hf O O O O O O O Hf Hf O O O Hf Hf O Hf O O O Hf Hf O Hf O O O Hf O O O O O O Hf O O O O Hf O O Hf O Hf Hf O O O O Hf O Hf O O O O O Hf O Hf Hf O Hf Hf O Hf O Hf O O O Al La La O O Al Al O La Al O O O La O O O O O", "tags": "10010001001010111010110111011000110111100011001000000010111011111011000022212112122111212112221111111212121121222111112212211211122222122122212211111111111111111111", "positions_angstrom": [[2.6, 2.128, 10.784], [7.977, 2.748, 6.999], [0.426, 9.484, 7.582], [9.743, 1.596, 14.044], [2.584, 2.646, 5.872], [4.185, 0.449, 6.333], [9.515, 9.741, 5.395], [1.757, 5.531, 10.138], [2.039, 4.202, 7.898], [7.746, 1.691, 8.195], [6.798, 8.74, 13.76], [6.371, 1.012, 7.738], [2.643, 0.994, 9.583], [0.568, 9.525, 5.955], [5.491, 6.547, 13.406], [5.219, 4.824, 9.701], [1.636, 6.32, 11.557], [9.56, 9.828, 8.369], [6.426, 10.311, 10.514], [1.297, 8.131, 5.458], [8.713, 6.412, 10.07], [4.077, 8.97, 10.781], [8.597, 4.931, 5.758], [9.61, 8.121, 12.054], [7.452, 2.07, 9.787], [4.068, 2.73, 11.259], [0.085, 3.268, 6.37], [8.17, 6.438, 13.348], [5.384, 5.513, 11.116], [8.351, 9.051, 7.614], [9.152, 0.88, 8.199], [5.559, 10.349, 6.991], [7.717, 3.17, 14.71], [0.273, 5.838, 12.409], [2.138, 6.81, 7.634], [1.84, 10.254, 10.249], [9.288, 9.145, 9.841], [5.308, 1.789, 11.723], [3.767, 3.727, 12.511], [9.245, 4.48, 8.342], [2.243, 1.184, 8.024], [7.773, 6.522, 7.709], [9.718, 6.897, 13.125], [7.127, 9.498, 15.149], [9.147, 3.828, 6.833], [1.614, 5.299, 5.575], [8.128, 1.782, 13.979], [8.038, 7.598, 5.372], [1.598, 0.23, 5.622], [6.657, 4.666, 8.969], [1.607, 3.85, 6.38], [4.051, 5.562, 8.892], [10.165, 6.702, 6.738], [6.602, 9.758, 5.851], [6.753, 1.329, 11.093], [1.216, 6.734, 6.298], [10.36, 7.463, 14.508], [8.477, 8.845, 15.761], [5.039, 9.846, 9.78], [2.69, 1.112, 6.455], [6.815, 7.345, 12.941], [1.665, 7.858, 11.113], [8.636, 7.926, 10.731], [7.131, 7.855, 11.39], [2.521, 9.214, 11.335], [8.066, 5.465, 8.889], [4.625, 3.346, 9.879], [7.733, 1.54, 12.374], [8.619, 6.443, 6.336], [5.19, 9.317, 8.223], [2.451, 5.576, 8.646], [8.099, 9.102, 6.002], [5.696, 3.889, 21.81], [4.227, 7.389, 23.198], [2.931, 2.142, 23.573], [5.074, 2.265, 16.216], [5.373, 9.139, 23.623], [7.117, 5.543, 19.88], [6.027, 5.152, 16.163], [8.226, 3.89, 21.62], [7.33, 3.675, 17.758], [6.813, 5.639, 22.101], [1.562, 2.142, 22.098], [1.872, 2.112, 20.016], [1.976, 3.762, 18.006], [9.63, 5.659, 19.51], [1.564, 9.141, 22.096], [0.647, 5.473, 18.052], [0.124, 2.139, 23.624], [3.313, 0.379, 19.544], [7.19, 7.417, 18.026], [2.932, 9.144, 23.57], [2.93, 5.645, 23.572], [4.226, 0.389, 23.2], [8.529, 3.841, 19.451], [2.103, 0.561, 17.923], [3.273, 3.932, 19.531], [8.759, 5.637, 16.105], [4.413, 5.697, 19.752], [7.379, 0.562, 14.788], [5.921, 9.121, 18.23], [2.976, 7.391, 21.613], [1.869, 9.174, 19.823], [5.371, 5.638, 23.623], [4.68, 0.33, 17.978], [8.181, 5.642, 23.577], [7.106, 2.222, 19.934], [5.882, 2.067, 18.224], [0.446, 3.892, 21.811], [7.153, 9.141, 19.952], [0.447, 7.391, 21.81], [0.125, 9.141, 23.623], [9.477, 7.39, 23.203], [10.061, 0.413, 17.893], [9.657, 2.093, 19.811], [5.879, 5.766, 18.237], [10.006, 7.493, 17.626], [0.748, 9.201, 18.056], [4.225, 3.888, 23.201], [8.227, 0.391, 21.619], [1.996, 7.281, 17.928], [8.183, 2.142, 23.578], [8.228, 7.39, 21.619], [0.649, 2.109, 18.404], [1.841, 5.595, 19.889], [6.814, 2.141, 22.103], [4.424, 9.087, 19.703], [9.992, 3.725, 17.927], [9.694, 9.093, 19.588], [2.976, 0.391, 21.614], [5.698, 0.391, 21.811], [9.479, 0.389, 23.202], [0.448, 0.391, 21.807], [1.562, 5.642, 22.097], [3.274, 7.37, 19.491], [5.373, 2.14, 23.628], [6.814, 9.14, 22.1], [8.574, 0.338, 19.488], [5.7, 7.39, 21.81], [9.476, 3.89, 23.205], [8.182, 9.143, 23.576], [8.582, 7.403, 19.476], [2.974, 3.891, 21.616], [0.124, 5.641, 23.626], [1.56, 9.208, 16.079], [4.428, 5.436, 12.555], [2.623, 6.998, 15.637], [1.665, 3.678, 14.256], [5.818, 9.367, 16.115], [3.469, 4.649, 15.164], [7.633, 4.358, 16.002], [9.257, 7.271, 16.001], [4.674, 4.031, 17.968], [0.453, 10.189, 14.235], [4.705, 3.977, 16.151], [4.22, 0.71, 9.51], [2.343, 9.68, 12.874], [4.637, 7.365, 17.814], [3.681, 0.446, 15.846], [1.127, 5.511, 16.055], [4.402, 2.158, 19.664], [7.171, 0.41, 18.055], [2.775, 6.096, 12.7], [1.991, 1.608, 14.911]]}, "structure_after_r2SCAN": {"cell_angstrom": [10.5, 10.5, 29.0], "elements": "O O O O O O O O O Si O O Si Si O Si Si Si O O O O O O O Si O O O O O Si O O O O O O O O O O Si Si Si O Si O O O Si O O O Si Si O O Si Si Si O Si O Si Si O O Si O Si Si O Hf O O O O O O O Hf Hf O O O Hf Hf O Hf O O O Hf Hf O Hf O O O Hf O O O O O O Hf O O O O Hf O O Hf O Hf Hf O O O O Hf O Hf O O O O O Hf O Hf Hf O Hf Hf O Hf O Hf O O O Al La La O O Al Al O La Al O O O La O O O O O", "tags": "10010001001010111010110111011000110111100011001000000010111011111011000022212112122111212112221111111212121121222111112212211211122222122122212211111111111111111111", "positions_angstrom": [[2.579, 2.046, 10.704], [7.977, 2.748, 6.999], [0.426, 9.484, 7.582], [10.38, 1.751, 13.378], [2.584, 2.646, 5.872], [4.185, 0.449, 6.333], [9.515, 9.741, 5.395], [1.784, 5.585, 10.13], [2.039, 4.202, 7.898], [7.746, 1.691, 8.195], [7.266, 8.839, 13.344], [6.371, 1.012, 7.738], [2.648, 0.9, 9.55], [0.568, 9.525, 5.955], [5.572, 6.738, 13.266], [5.206, 4.762, 9.698], [1.778, 6.282, 11.589], [9.56, 9.828, 8.369], [6.507, 10.307, 10.443], [1.297, 8.131, 5.458], [8.856, 6.36, 10.002], [4.197, 8.941, 10.813], [8.597, 4.931, 5.758], [9.704, 8.034, 11.898], [7.439, 2.148, 9.731], [4.074, 2.618, 11.115], [0.085, 3.268, 6.37], [8.288, 6.406, 13.211], [5.443, 5.243, 11.201], [8.351, 9.051, 7.614], [9.152, 0.88, 8.199], [5.559, 10.349, 6.991], [8.322, 3.141, 14.23], [0.402, 5.74, 12.356], [2.138, 6.81, 7.634], [1.916, 10.12, 10.21], [9.326, 9.155, 9.818], [5.394, 1.793, 11.675], [3.685, 3.555, 12.368], [9.245, 4.48, 8.342], [2.243, 1.184, 8.024], [7.773, 6.522, 7.709], [9.86, 6.856, 12.991], [7.69, 9.522, 14.73], [9.147, 3.828, 6.833], [1.614, 5.299, 5.575], [8.754, 1.784, 13.508], [8.038, 7.598, 5.372], [1.598, 0.23, 5.622], [6.657, 4.666, 8.969], [1.607, 3.85, 6.38], [4.051, 5.562, 8.892], [10.165, 6.702, 6.738], [6.602, 9.758, 5.851], [6.816, 1.325, 10.994], [1.216, 6.734, 6.298], [10.626, 7.517, 14.246], [8.909, 8.797, 15.491], [5.098, 9.824, 9.774], [2.69, 1.112, 6.455], [6.968, 7.357, 12.744], [1.819, 7.861, 11.358], [8.718, 7.872, 10.614], [7.171, 7.741, 11.151], [2.663, 9.237, 11.385], [8.066, 5.465, 8.889], [4.598, 3.269, 9.74], [7.942, 1.466, 12.132], [8.619, 6.443, 6.336], [5.19, 9.317, 8.223], [2.451, 5.576, 8.646], [8.099, 9.102, 6.002], [6.581, 3.74, 21.2], [5.112, 7.241, 22.588], [3.816, 1.994, 22.963], [5.744, 2.179, 15.613], [6.258, 8.99, 23.013], [7.974, 5.427, 19.285], [6.784, 5.09, 15.636], [9.111, 3.742, 21.01], [8.113, 3.547, 17.188], [7.698, 5.49, 21.491], [2.447, 1.994, 21.488], [2.712, 1.993, 19.336], [2.81, 3.694, 17.383], [10.468, 5.498, 18.936], [2.448, 8.992, 21.486], [1.469, 5.366, 17.492], [1.009, 1.99, 23.014], [4.157, 0.278, 18.987], [8.07, 7.253, 17.363], [3.817, 8.995, 22.96], [3.815, 5.496, 22.962], [5.111, 0.24, 22.59], [9.399, 3.675, 18.822], [2.898, 0.285, 17.436], [4.082, 3.795, 18.93], [9.529, 5.494, 15.618], [5.255, 5.561, 19.192], [8.371, 0.478, 14.446], [6.695, 9.017, 17.639], [3.862, 7.242, 21.003], [2.74, 8.998, 19.315], [6.256, 5.49, 23.013], [5.448, 0.253, 17.408], [9.066, 5.493, 22.967], [7.974, 2.062, 19.319], [6.668, 1.943, 17.622], [1.331, 3.743, 21.201], [7.993, 8.975, 19.318], [1.332, 7.243, 21.2], [1.01, 8.992, 23.013], [10.362, 7.242, 22.593], [10.842, 0.194, 17.147], [10.524, 1.926, 19.041], [6.683, 5.637, 17.696], [10.763, 7.378, 17.158], [1.579, 9.024, 17.601], [5.11, 3.74, 22.591], [9.112, 0.242, 21.009], [2.788, 7.182, 17.39], [9.068, 1.994, 22.968], [9.113, 7.241, 21.009], [1.527, 1.966, 17.554], [2.692, 5.466, 19.303], [7.699, 1.992, 21.493], [5.276, 8.975, 19.126], [10.819, 3.616, 17.241], [10.536, 8.999, 19.067], [3.861, 0.242, 21.004], [6.583, 0.242, 21.201], [10.364, 0.241, 22.592], [1.333, 0.242, 21.197], [2.447, 5.494, 21.487], [4.122, 7.243, 18.915], [6.258, 1.991, 23.018], [7.699, 8.992, 21.49], [9.403, 0.224, 18.836], [6.585, 7.241, 21.2], [10.361, 3.741, 22.595], [9.067, 8.994, 22.966], [9.413, 7.27, 18.908], [3.859, 3.742, 21.006], [1.009, 5.492, 23.016], [2.293, 9.11, 15.598], [4.588, 5.2, 12.717], [3.394, 7.054, 15.025], [1.782, 3.705, 14.073], [6.318, 9.418, 15.581], [4.317, 4.686, 14.532], [8.352, 4.288, 15.507], [9.648, 7.209, 15.773], [5.466, 3.927, 17.379], [0.603, 10.176, 14.326], [5.46, 3.912, 15.565], [4.244, 0.674, 9.535], [2.603, 9.875, 12.873], [5.476, 7.252, 17.261], [4.149, 0.464, 15.338], [1.874, 5.454, 15.498], [5.266, 2.059, 19.101], [7.948, 0.289, 17.441], [2.939, 5.974, 12.685], [2.108, 1.781, 15.37]]}, "run_times": ["melt and quench of 2 cells with the learned potential PET-MAD, 64 runs (164 atoms): 2,289 to 4,539 s each on 4 vCPUs (AMD EPYC, Intel Xeon).", "r²SCAN relaxation, 128 runs (164 atoms): 127 to 995 s each on 16 vCPUs (AMD EPYC, Intel Xeon).", "HSE06 single point, 4 runs (164 atoms): 463 to 758 s each on 16 vCPUs (AMD EPYC)."]}